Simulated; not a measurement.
{"formula": "SnGeS3", "space_group": "P2_1/c", "property": "the gap and the moments in a hybrid functional", "method": {"name": "a hybrid functional, starting from the crystal as relaxed in r²SCAN+rVV10", "program": "dft", "settings": {"hybrid": "B3LYP"}, "run_in": "B3LYP", "as_run": ["The DFT code calculated the crystal as relaxed in r²SCAN+rVV10, with no atom moved, in B3LYP, which has 20% exact exchange at every range, with parameters fitted to molecules."], "in_general": "Bands and any moments are made self-consistent in the hybrid from the ground state's magnetic order, with atoms held and without spin–orbit coupling. The less a crystal screens, the more exact exchange it needs. In our tests against 125 nonmagnetic solids' measured gaps, HSE06 was mostly nearer where PBE0 gave under 5 eV, which averaged 0.5 too wide. PBE0 was nearer above. Beyond 6.5 eV both fell short. The DFT code gives the levels and the moments, and our own scripts find the band edges among them."}, "notes": ["The DFT code calculated the crystal as relaxed in r²SCAN+rVV10, with no atom moved, in B3LYP, which has 20% exact exchange at every range, with parameters fitted to molecules."], "values": {"band_gap_by_B3LYP_in_eV": 2.56}, "structure": {"cell": {"a": 7.312, "b": 10.14, "c": 6.849, "beta": 105.2}, "sites": [["Sn", "4e", 0.1234, 0.0802, 0.2743], ["Ge", "4e", 0.3177, 0.7093, 0.4966], ["S", "4e", 0.0529, 0.6769, 0.9196], ["S", "4e", 0.2225, 0.5054, 0.415], ["S", "4e", 0.4907, 0.2159, 0.6873]], "relaxed_in": "r²SCAN+rVV10", "starting_structure": "a measured one from the Crystallography Open Database"}, "notes_on_the_results": {"notes": ["Band gap (B3LYP): 2.56 eV, indirect, from the zone-boundary point k = (0.5, 0, 0) to Γ. The least direct gap is 2.79 eV, at a point near k = (0.28, 0, 0.03). r²SCAN+rVV10's own gap is 1.64 eV, and its least direct gap is 1.85 eV. Here k is in the reciprocal axes of the conventional cell."]}, "run_times": {"this_calculation": ["B3LYP single point with band energies (20 atoms, 24 k-points, bands at 4 k-points): 27 s on 32 vCPUs (AMD EPYC)."]}}